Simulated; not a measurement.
{"fragment": "SiCl4", "formula": "SiCl4", "covered_by": "Cl*, 10 in the cell, or 8.0 a nm²", "face": "tetragonal WSi₂(112)", "about": "Part of a network of reactions for the thermal atomic layer deposition of WSi2 on itself. The slab was cut from the crystal at rev-vdW-DF2's lattice (a = 3.226, c = 7.858 Å), and is 8.4 Å thick, with its lowest 57% of atoms held and Si outermost. In rev-vdW-DF2 it had the lowest surface energy of 19 endings of 9 low-index faces that aren't polar, each in its smallest cell, at chemical potentials midway between those of the film's equilibria with its two neighbouring solids. In rev-vdW-DF2's tests of this slab with Cl, CO and an adatom, a finer k-mesh than the energies' moved an energy of adsorption by up to 0.005 eV (0.3%), a wider cell (where the site was the same) by 0.04 eV (2.4%), and more held layers by 0.09 eV (5.5%), where the percentages are of those energies' mean size. Its outer atoms shift off their symmetric places, in patterns that lie within 0.02 eV a cell of one another. The film is taken to be this form of the crystal, though it may grow in another, or be amorphous.", "method": "Plane-wave PAW DFT in our DFT code. rev-vdW-DF2 made the structures and vibrations, from starts that learned potentials proposed, and r²SCAN+rVV10, optB88-vdW and RPBE are single points on those structures. optB88-vdW is close kin to rev-vdW-DF2, so their agreement shows little. RPBE has no dispersion, so it binds large fragments too weakly, to the slab and to each other. A star marks what is adsorbed. Energies are electronic, with no zero-point energy unless they say so. PET-MAD ran with D3 dispersion. The slab is W24Si60, with its lowest 48 atoms held, in a cell of 1.24 nm² by 30 Å, with a dipole correction. Its k-mesh is 2×2 shifted for structures and 3×3 for energies, which are extrapolated from a Gaussian smearing of 0.2 eV. Each energy had a search for lower electronic states. rev-vdW-DF2's also tested for a magnet, and the other methods have spin only where it found one. In a bond or a structure the slab's atoms are marked (s) and the layer's (l), and z is from the slab's highest atom under the layer alone. Atoms count as bonded within 1.22 times the sum of their covalent radii plus 0.1 Å, and hollows of different stacking aren't told apart. Wavenumbers are with the slab held still, so by the reduced mass the stretch of a bond to one of its atoms is too low, by up to about half where that atom is much the lighter. The layer is held still too, so the stretch of a heavy atom's bond to one of its light atoms can be several times too low. The layer's copies are spectators, and whatever the equation names is added to them. Every structure has that same count, which stay whole on the slab but are arranged anew, and its energy is taken against the layer alone, as its own search arranged it, which needn't be the lowest way. What is added can squeeze the spectators into the rest of a small cell, which can cost more than on a wide face at this coverage. Only a metal atom that is added, bare or in a complex, may bond to spectators, and not if one of its ligands is their like. Any other bond to one counts as another species, and so as another step. Whether such a layer would form, or last at a process's temperature, isn't tested here.", "the_layer_alone_in_rev-vdW-DF2": {"copies_by_their_bonds": {"Cl to 1 Si": 9, "Cl to 1 Si and 1 W": 1}, "it_rebuilds_the_face": "It moves atoms of the slab by up to about 1.8 Å."}, "known_errors": ["Against 9 binding energies of H, O and small molecules on Ru, Rh and Ir, derived from measurements, the mean absolute error was 0.33 eV (29% of the mean size) in rev-vdW-DF2, 0.49 (43%) in r²SCAN+rVV10, 0.33 (29%) in optB88-vdW and 0.29 (25%) in RPBE. In rev-vdW-DF2, all of them were too strong. RPBE's error is mostly that of NH₃ and two alkanes, which it binds too weakly or not at all. In rev-vdW-DF2, 7 differences between them of over 0.2 eV (0.61 on average) were 25% off, and 100% had the right sign. So rev-vdW-DF2 missed our pass mark (0.2 eV and 25%, with differences under 50% off and 85% right in sign). Trends between faces are barely tested. No measured case had a halogen, a precursor or a large ligand, or was on Mo or a compound.", "That check is of clean faces. Among spectators only two values were checked, water's binding among O on Ru and CO's barrier to burning among O on Rh (with 0.44 of a layer, against the measured 0.5), and the mean absolute error was 0.18 eV (20% of the mean size) in rev-vdW-DF2, 0.33 (37%) in r²SCAN+rVV10, 0.18 (21%) in optB88-vdW and 0.27 (30%) in RPBE. These are too few for a pass.", "A lower arrangement may exist. A fragment that is no step's reactant has seldom had such a start.", "Of 161 random states and tops on covered faces, a search twice as long from another seed found one lower by over 0.1 eV for 29 (18%), by 1.12 eV at most, and only a higher one for 25. It found one for 1 of the 2 that had none.", "In 14 random cases with no spin in the narrower cells, VASP's r²SCAN+rVV10 gave the saddles' heights over their two ends within 0.008 eV of this program's on average (1.0% of their mean size), and 0.04 eV at worst."], "search": "The learned potential PET-MAD relaxed 112 starts, and then 64 changes to the lowest. The starts brought the free molecule down onto the layer or into a hole in it, or took its poses from the clean face, so a lower form may lie behind a barrier. Some were set aside, as one of the slab's atoms left its site (1 start). Another learned potential relaxed the lowest again. DFT relaxed 5 of the proposed structures.", "reaction": "SiCl4(g) → SiCl4*", "its_energy_eV": {"covered": {"rev-vdW-DF2": -0.34, "r²SCAN+rVV10": -0.36, "optB88-vdW": -0.48, "RPBE": 0.2, "range": "0.68 eV, 197% of their mean size (0.14 eV without RPBE)", "signs": "differ, but only by RPBE's"}, "clean": {"rev-vdW-DF2": -0.41, "r²SCAN+rVV10": -0.43, "optB88-vdW": -0.52, "RPBE": 0.23}}, "rise_from_the_clean_face_eV": {"rev-vdW-DF2": 0.07, "r²SCAN+rVV10": 0.07, "optB88-vdW": 0.04, "RPBE": -0.03, "range": "0.10 eV, of values near zero (0.03 eV without RPBE)", "signs": "too near zero to tell"}, "in_rev-vdW-DF2": {"bonded": "it lies clear of the slab", "bonded_on_the_clean_face": "no bond to the slab", "bonds_to_the_slab_Å": "none, and the nearest contact is 4.48 Å", "own_bonds_Å": {"Cl1–Si2": 2.04, "Si2–Cl3": 2.04, "Si2–Cl4": 2.04, "Si2–Cl5": 2.04}, "bader_charge_e": 0.0, "bader_charges_e": {"Cl1": -0.72, "Si2": 2.87, "Cl3": -0.72, "Cl4": -0.72, "Cl5": -0.71}, "work_function_eV": {"the_layer_alone": 5.82, "with_it": 5.82}, "wavenumbers_cm-1": "13 17 20 27 32 38 140 140 207 208 208 396 584 586 593", "to_the_nearest_spectators_Å": ["Cl1–Cl(l) 3.58", "Cl3–Cl(l) 3.61", "Cl5–Cl(l) 3.61"], "structure_Å": "Cl1 0.00 0.00 3.17; Si2 1.21 -1.03 4.45; Cl3 1.51 -2.91 3.73; Cl4 0.32 -1.13 6.27; Cl5 3.00 -0.07 4.62; Cl(l) -2.87 0.29 1.04; Cl(l) 0.28 -5.27 1.30; Cl(l) 3.00 0.68 1.08"}, "doubts": ["Some of these results are doubtful; see the notes after them."], "notes_on_the_results": {"doubts": ["SiCl4*, with the layer, moves an atom of the slab by about 1.77 Å, so it doesn't simply lie on the face as that was cut."]}, "run_times": ["a search for a fragment's layers with the learned potential PET-MAD (102 atoms): 2,910 s on 16 vCPUs (AMD EPYC).", "anneals by molecular dynamics, and relaxations with a learned potential, and not DFT (94 atoms): 142 s on one shared H100.", "relaxations with a learned potential, and not DFT, 2 runs (94 to 99 atoms): 2 s each on one shared H100.", "rev-vdW-DF2 relaxation of a slab in our DFT code, 9 runs (94 to 99 atoms): 66 to 282 s each on 16 vCPUs (AMD EPYC, Intel Xeon).", "rev-vdW-DF2 single point on a slab in our DFT code, with a search for lower electronic states, 4 runs (94 to 99 atoms): 25 to 287 s each on 16 vCPUs (AMD EPYC).", "a search for a fragment's poses with the learned potential PET-MAD (89 atoms): 364 s on 16 vCPUs (AMD EPYC).", "a search for a fragment's poses among spectators with the learned potential PET-MAD (99 atoms): 659 s on 16 vCPUs (AMD EPYC).", "r²SCAN+rVV10 single point on a slab in our DFT code, with a search for lower electronic states, 2 runs (94 to 99 atoms): 198 to 295 s each on 16 vCPUs (Intel Xeon).", "optB88-vdW single point on a slab in our DFT code, with a search for lower electronic states, 2 runs (94 to 99 atoms): 72 to 193 s each on 16 vCPUs (AMD EPYC, Intel Xeon).", "RPBE single point on a slab in our DFT code, with a search for lower electronic states, 2 runs (94 to 99 atoms): 32 to 38 s each on 16 vCPUs (AMD EPYC).", "rev-vdW-DF2 force constants of an adsorbate by finite differences in our DFT code (99 atoms): 376 s on 16 vCPUs (AMD EPYC)."]}